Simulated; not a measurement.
{"series": "SiH2F2*, on the clean faces of conductors", "what_changes": "the face", "about": "These values are gathered from the members' own records, and the series may have further members that aren't given here. A pair of members is compared in the methods that have both. The methods disagree on it if two put it in opposite orders, each by more than any stated margin, and it's otherwise too close to tell if one is within that margin. Signs are counted likewise. A percentage is null where the mean size is within the margin. Agreement between methods doesn't show that they're right.", "quantities": [{"quantity": "the energy of SiH2F2(g) → SiH2F2*, in eV", "methods_and_checks": ["Plane-wave PAW DFT. rev-vdW-DF2 made the structures and vibrations, from starts that learned potentials proposed, and r²SCAN+rVV10, optB88-vdW and RPBE are single points on those structures. optB88-vdW is close kin to rev-vdW-DF2, so their agreement shows little, and RPBE has no dispersion, so it binds large fragments too weakly. A star marks what is adsorbed. Each fragment is alone in its cell on a clean face, where a film that grows is crowded and rough. Energies are electronic, with no zero-point energy unless they say so. Against 9 binding energies of H, O and small molecules on Ru, Rh and Ir, derived from measurements, the mean absolute error was 0.33 eV (29% of the mean size) in rev-vdW-DF2, 0.49 (43%) in r²SCAN+rVV10, 0.33 (29%) in optB88-vdW and 0.29 (25%) in RPBE. In rev-vdW-DF2, all of them were too strong. RPBE's error is mostly that of NH₃ and two alkanes, which it binds too weakly or not at all. In rev-vdW-DF2, 7 differences between them of over 0.2 eV (0.61 on average) were 25% off, and 100% had the right sign. So rev-vdW-DF2 missed our pass mark (0.2 eV and 25%, with differences under 50% off and 85% right in sign). Trends between faces are barely tested. No measured case had a halogen, a precursor or a large ligand, or was on Mo or a compound."], "members": [{"member": "C49-TiSi₂(021)", "note": "In DFT 1 of its 5 starts didn't stay whole, and the lowest of those became SiHF2* + H*, so this minimum may be a high and short-lived one, whose energy is no guide to how strongly the face binds it.", "rev-vdW-DF2": -0.22, "r²SCAN+rVV10": -0.26, "optB88-vdW": -0.22, "RPBE": 0.33}, {"member": "C54-TiSi₂(111)", "note": "In DFT 1 of its 5 starts didn't stay whole, and the lowest of those became SiHF2* + H*, so this minimum may be a high and short-lived one, whose energy is no guide to how strongly the face binds it.", "rev-vdW-DF2": -0.39, "r²SCAN+rVV10": -0.45, "optB88-vdW": -0.33, "RPBE": 0.18}, {"member": "C54-TiSi₂(131)", "note": "In DFT 1 of its 5 starts didn't stay whole, and the lowest of those became SiHF2* + H*, so this minimum may be a high and short-lived one, whose energy is no guide to how strongly the face binds it.", "rev-vdW-DF2": -1.26, "r²SCAN+rVV10": -1.39, "optB88-vdW": -1.19, "RPBE": -0.56}, {"member": "CoSi(100)", "note": "In DFT 1 of its 5 starts didn't stay whole, and the lowest of those became SiHF2* + H*, so this minimum may be a high and short-lived one, whose energy is no guide to how strongly the face binds it.", "rev-vdW-DF2": -1.21, "r²SCAN+rVV10": -1.45, "optB88-vdW": -1.16, "RPBE": -0.66}, {"member": "CoSi₂(111)", "rev-vdW-DF2": -0.22, "r²SCAN+rVV10": -0.24, "optB88-vdW": -0.28, "RPBE": 0.09}, {"member": "CsCl-type RuSi(110)", "note": "In DFT 1 of its 2 starts didn't stay whole, and the lowest of those became SiHF2* + H*, so this minimum may be a high and short-lived one, whose energy is no guide to how strongly the face binds it.", "rev-vdW-DF2": -1.6, "r²SCAN+rVV10": -1.88, "optB88-vdW": -1.43, "RPBE": -0.94}, {"member": "HfSi(210)", "note": "In DFT 1 of its 5 starts didn't stay whole, and the lowest of those became SiH2F* + F*, so this minimum may be a high and short-lived one, whose energy is no guide to how strongly the face binds it.", "rev-vdW-DF2": -1.35, "r²SCAN+rVV10": -1.51, "optB88-vdW": -1.3, "RPBE": -0.69}, {"member": "Ir(211)", "note": "In DFT 4 of its 5 starts didn't stay whole, and the lowest of those became SiF2* + 2 H*, so this minimum may be a high and short-lived one, whose energy is no guide to how strongly the face binds it.", "rev-vdW-DF2": -0.31, "r²SCAN+rVV10": -0.45, "optB88-vdW": -0.38, "RPBE": 0.17}, {"member": "IrSi(011)", "note": "In DFT 3 of its 5 starts didn't stay whole, and the lowest of those became SiHF2* + H*, so this minimum may be a high and short-lived one, whose energy is no guide to how strongly the face binds it.", "rev-vdW-DF2": -0.27, "r²SCAN+rVV10": -0.34, "optB88-vdW": -0.33, "RPBE": 0.12}, {"member": "MnP-type RhSi(011)", "note": "In DFT 1 of its 5 starts didn't stay whole, and the lowest of those became SiHF2* + H*, so this minimum may be a high and short-lived one, whose energy is no guide to how strongly the face binds it.", "rev-vdW-DF2": -0.54, "r²SCAN+rVV10": -0.67, "optB88-vdW": -0.5, "RPBE": 0.06}, {"member": "Mo(110)", "note": "In DFT 2 of its 5 starts didn't stay whole, and the lowest of those became SiHF2* + H*, so this minimum may be a high and short-lived one, whose energy is no guide to how strongly the face binds it.", "rev-vdW-DF2": -2.09, "r²SCAN+rVV10": -2.43, "optB88-vdW": -1.97, "RPBE": -1.43}, {"member": "Mo(111)", "note": "In DFT 2 of its 3 starts didn't stay whole, and the lowest of those became SiHF2* + H*, so this minimum may be a high and short-lived one, whose energy is no guide to how strongly the face binds it.", "rev-vdW-DF2": -1.45, "r²SCAN+rVV10": -1.73, "optB88-vdW": -1.41, "RPBE": -0.85}, {"member": "Mo(321)", "note": "In DFT 1 of its 5 starts didn't stay whole, and the lowest of those became SiHF2* + H*, so this minimum may be a high and short-lived one, whose energy is no guide to how strongly the face binds it.", "rev-vdW-DF2": -2.02, "r²SCAN+rVV10": -2.33, "optB88-vdW": -1.91, "RPBE": -1.35}, {"member": "Mo₃Si(110)", "rev-vdW-DF2": -1.46, "r²SCAN+rVV10": -1.65, "optB88-vdW": -1.34, "RPBE": -0.87}, {"member": "Mo₅Si₃(110)", "rev-vdW-DF2": -1.2, "r²SCAN+rVV10": -1.39, "optB88-vdW": -1.09, "RPBE": -0.56}, {"member": "NbSi₂(10-12)", "note": "In DFT 1 of its 3 starts didn't stay whole, and the lowest of those became SiHF2* + H*, so this minimum may be a high and short-lived one, whose energy is no guide to how strongly the face binds it.", "rev-vdW-DF2": -0.85, "r²SCAN+rVV10": -0.95, "optB88-vdW": -0.71, "RPBE": -0.16}, {"member": "NiSi(010)", "rev-vdW-DF2": -0.82, "r²SCAN+rVV10": -1.06, "optB88-vdW": -0.72, "RPBE": -0.21}, {"member": "NiSi(111)", "rev-vdW-DF2": -0.27, "r²SCAN+rVV10": -0.3, "optB88-vdW": -0.32, "RPBE": 0.12}, {"member": "NiSi₂(111)", "rev-vdW-DF2": -0.22, "r²SCAN+rVV10": -0.24, "optB88-vdW": -0.28, "RPBE": 0.09}, {"member": "PtSi(011)", "rev-vdW-DF2": -0.24, "r²SCAN+rVV10": -0.28, "optB88-vdW": -0.31, "RPBE": 0.12}, {"member": "TaSi₂(10-12)", "rev-vdW-DF2": -0.81, "r²SCAN+rVV10": -0.95, "optB88-vdW": -0.67, "RPBE": -0.13}, {"member": "Ti₅Si₃(0001)", "note": "It has no spin in r²SCAN+rVV10, which would make the slab a stronger magnet. Its energy includes rev-vdW-DF2's change with spin less the clean slab's, of -0.02 eV. It had the program's warning on its electronic state: unconfirmed state.", "rev-vdW-DF2": -2.35, "r²SCAN+rVV10": -2.56, "optB88-vdW": -2.26, "RPBE": -1.56}, {"member": "W(110)", "rev-vdW-DF2": -2.27, "r²SCAN+rVV10": -2.71, "optB88-vdW": -2.13, "RPBE": -1.7}, {"member": "ZrSi₂(021)", "rev-vdW-DF2": -0.34, "r²SCAN+rVV10": -0.37, "optB88-vdW": -0.36, "RPBE": 0.16}, {"member": "hexagonal MoSi₂(10-11)", "rev-vdW-DF2": -0.25, "r²SCAN+rVV10": -0.26, "optB88-vdW": -0.31, "RPBE": 0.08}, {"member": "tetragonal MoSi₂(110)", "rev-vdW-DF2": -1.26, "r²SCAN+rVV10": -1.44, "optB88-vdW": -1.14, "RPBE": -0.56}, {"member": "tetragonal MoSi₂(112)", "rev-vdW-DF2": -0.25, "r²SCAN+rVV10": -0.27, "optB88-vdW": -0.3, "RPBE": 0.09}, {"member": "tetragonal WSi₂(112)", "rev-vdW-DF2": -0.25, "r²SCAN+rVV10": -0.27, "optB88-vdW": -0.3, "RPBE": 0.09}, {"member": "δ-Ni₂Si(100)", "rev-vdW-DF2": -1.77, "r²SCAN+rVV10": -2.13, "optB88-vdW": -1.63, "RPBE": -1.15}], "agreement": {"margin": 0.05, "all methods but RPBE": {"on_each_member's_sign": {"agree": 29, "disagree": 0}, "on_each_pair's_order": {"agree": 340, "disagree": 1, "too_close_to_tell": 65}}, "all methods": {"on_each_member's_sign": {"agree": 16, "disagree": 13}, "on_each_pair's_order": {"agree": 324, "disagree": 19, "too_close_to_tell": 63}}, "r²SCAN+rVV10 against rev-vdW-DF2": {"on_each_member's_sign": {"agree": 29, "disagree": 0}, "on_each_pair's_order": {"agree": 353, "disagree": 1, "too_close_to_tell": 52}, "mean_difference": -0.152, "mean_absolute_difference_as_percent_of_the_mean_size": 16.0, "mean_absolute_difference_in_changes_between_members_as_percent_of_their_mean_size": 17.1}, "optB88-vdW against rev-vdW-DF2": {"on_each_member's_sign": {"agree": 29, "disagree": 0}, "on_each_pair's_order": {"agree": 342, "disagree": 0, "too_close_to_tell": 64}, "mean_difference": 0.0434, "mean_absolute_difference_as_percent_of_the_mean_size": 8.6, "mean_absolute_difference_in_changes_between_members_as_percent_of_their_mean_size": 11.7}, "RPBE against rev-vdW-DF2": {"on_each_member's_sign": {"agree": 16, "disagree": 13}, "on_each_pair's_order": {"agree": 326, "disagree": 19, "too_close_to_tell": 61}, "mean_difference": 0.547, "mean_absolute_difference_as_percent_of_the_mean_size": 57.6, "mean_absolute_difference_in_changes_between_members_as_percent_of_their_mean_size": 20.1}}}]}